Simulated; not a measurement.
{"material": "amorphous Ge₂₄Se₆₀S₁₆", "nominal_atomic_percent": {"Ge": 24.0, "S": 16.0, "Se": 60.0}, "how_its_cells_were_made": "A learned potential (a NEP) cooled 6 melts of about 100 atoms (starting temperature 1200 K) at 0.7 K/ps, under 0.3 GPa, and another, PET-MAD, annealed them. VASP, in r²SCAN+rVV10 without spin, then relaxed each glass's atoms and volume at 0 K. The melts were cooled under a load, which was chosen to bring six trial glasses near their measured densities. So fast a quench leaves more disorder than a real glass has, and the composition may really crystallise or unmix.", "cell": "Number 3 of 6. One cell's values scatter about the glass's.", "atoms_in_the_cell": {"Ge": 24, "S": 16, "Se": 60}, "structure": {"method": "A learned potential's quench, last relaxed in r²SCAN+rVV10 by our DFT code.", "cubic_cell_side_angstrom": 14.366, "positions_angstrom": {"Ge": [[6.6, 14.11, 2.53], [7.83, 7.79, 0.57], [13.69, 9.28, 1.04], [10.98, 7.78, 2.37], [9.09, 13.84, 11.34], [2.55, 8.4, 13.99], [1.7, 7.59, 8.28], [5.51, 10.18, 13.0], [3.15, 5.67, 5.81], [13.87, 1.79, 5.23], [13.15, 12.03, 8.66], [3.67, 0.89, 1.01], [4.45, 13.41, 12.49], [5.05, 5.91, 0.88], [9.27, 6.68, 9.61], [11.56, 1.68, 2.56], [8.76, 0.69, 4.77], [0.29, 1.0, 8.6], [9.71, 14.1, 14.36], [6.22, 0.95, 9.9], [6.7, 4.39, 9.19], [3.62, 12.84, 3.73], [10.14, 13.96, 7.83], [3.58, 2.8, 8.27]], "S": [[4.53, 4.26, 9.66], [14.31, 11.33, 0.36], [6.55, 0.9, 4.45], [11.99, 12.96, 7.0], [12.62, 9.19, 2.99], [13.15, 3.37, 6.62], [5.53, 12.19, 2.82], [4.85, 5.88, 4.39], [3.7, 6.86, 7.59], [2.77, 3.48, 6.29], [5.89, 1.05, 0.87], [12.12, 10.67, 10.11], [10.71, 0.08, 9.94], [6.08, 7.58, 1.91], [2.36, 11.2, 2.9], [3.95, 10.04, 0.22]], "Se": [[1.15, 7.82, 1.44], [10.48, 6.37, 4.19], [5.34, 11.44, 6.49], [8.72, 5.61, 0.16], [4.8, 1.27, 11.77], [12.35, 0.24, 4.25], [3.46, 12.05, 10.78], [7.96, 2.55, 9.99], [3.16, 3.04, 0.11], [4.83, 9.41, 5.34], [6.39, 8.17, 6.48], [8.05, 9.1, 4.98], [8.56, 1.21, 12.89], [7.22, 13.14, 10.02], [0.1, 13.47, 10.01], [3.39, 12.61, 6.11], [11.73, 6.52, 0.49], [8.67, 13.05, 1.87], [1.32, 9.41, 12.23], [13.33, 3.64, 11.27], [14.36, 6.74, 6.87], [1.69, 6.39, 10.3], [3.96, 4.67, 2.64], [13.66, 12.69, 1.99], [0.45, 2.99, 3.41], [1.21, 6.69, 4.87], [10.14, 8.33, 5.52], [2.97, 0.72, 3.27], [11.85, 0.69, 0.42], [3.75, 6.48, 13.3], [1.83, 2.31, 9.82], [0.05, 7.59, 11.47], [0.18, 4.65, 13.09], [5.09, 1.03, 7.8], [9.3, 2.19, 2.97], [0.05, 10.67, 7.15], [12.69, 3.77, 2.8], [6.32, 12.36, 13.47], [0.46, 11.7, 3.85], [9.68, 5.08, 7.87], [11.12, 4.21, 11.79], [1.8, 9.97, 8.54], [9.63, 1.65, 6.72], [12.22, 8.52, 13.7], [9.28, 9.28, 1.68], [0.76, 3.07, 0.32], [11.1, 6.49, 11.11], [7.4, 8.76, 12.82], [0.98, 0.38, 6.42], [4.87, 10.16, 10.72], [7.51, 4.88, 6.99], [6.61, 4.58, 14.02], [2.67, 13.58, 14.06], [8.33, 12.61, 7.13], [9.17, 12.68, 4.9], [9.17, 8.98, 9.03], [11.45, 9.25, 8.51], [12.57, 2.18, 8.37], [7.16, 6.25, 10.56], [10.13, 12.32, 12.83]]}}, "density": {"method": "The volume that VASP's r²SCAN+rVV10 gave after the learned potential's quench.", "known_error": "It was about 4% under the measured density in 32 chalcogenide glasses and films.", "g_per_cm3": 3.92}, "thermal_conductivity": {"method": "Calculated by the harmonic theory of Allen and Feldman, in r²SCAN+rVV10 without spin, by our plane-wave PAW DFT code. That relaxed the cell's atoms again at its volume, to 0.003 eV/Å, and found its force constants by perturbation theory, at 300 eV and Γ. They were interpolated to 4×4×4 wavevectors, with the long-ranged forces of the Born charges. A mode's diffusivity sums its couplings to the others by the heat flux, and we gave that sum's delta function a Gaussian's standard deviation of 0.43 meV, which is four spacings of the lower half of the modes. The modes have Bose–Einstein statistics, and the structure is frozen at every temperature. Anharmonicity, the long free paths of sound waves, any electrons' heat and a film's interfaces are left out.", "known_error": "It usually reads low, and it failed its check on changes. For about 35 chalcogenide glasses and films at room temperature, it gave a median of about 0.75 of the measured value, and 0.6 to 1.15 for eight in ten. Most bulk selenides read about 0.7, as did Ge₂Sb₂Te₅, the best-measured film, while one laboratory's films and two Te-rich glasses mostly read high. It followed the changes among bulk Ge–Ga–Se glasses, but among like tellurides it did worse than assuming none. Other temperatures are unchecked, and many such glasses soften or crystallise below 600 K.", "at_300_k_w_per_m_k": 0.161, "along_x_y_and_z_at_300_k_w_per_m_k": [0.181, 0.133, 0.168], "by_temperature_w_per_m_k": {"100 K": 0.143, "150 K": 0.153, "200 K": 0.157, "250 K": 0.159, "300 K": 0.161, "400 K": 0.162, "500 K": 0.163, "600 K": 0.163}}, "dielectric_response": {"method": "Perturbation theory in r²SCAN+rVV10 by our DFT code, on one shifted k-point, with the ions' part from the harmonic modes at Γ. One soft mode can dominate that part in a cell.", "known_error": "These weren't checked against measurements, and defect levels in a quenched cell's gap can inflate them. In 99 chalcogenide cells the electronic constant was a median 6% above that of a method in VASP, and the static one 9%.", "electronic_dielectric_constant": 6.13, "static_dielectric_constant": 7.84, "mean_born_charges_e": {"Ge": 2.49, "S": -1.34, "Se": -0.64}}, "run_times": ["r²SCAN+rVV10 relaxation, perturbation theory with a field and Allen–Feldman sums in our DFT code (100 atoms): 916 s on 16 vCPUs (AMD EPYC)."]}